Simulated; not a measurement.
{"formula": "Dy2Se3", "space_group": "Pnma", "property": "electronic permittivity and Born charges", "method": {"name": "HSE06 perturbation theory, with the ions held, on the structure from r²SCAN", "program": "our DFT code", "known_error": "In our tests of HSE06 on 19 crystals without moments, the electronic permittivity was typically 2% from the measured one, and at worst 35% too low, but no tested crystal had 4f in the core."}, "notes": ["The indices and the reflectance, at normal incidence, hold well below the gap and above the vibrations, and the polarisability is by Clausius and Mossotti's relation. A single permittivity is a mean over directions, and the single index and the reflectance follow from the mean electronic permittivity. The principal indices are listed lowest first, and the birefringence is their spread.", "Tensors have x along a and y in the plane of a and b, and a Born tensor is that of the atom at its site's listed position, with a row for each direction of the field. An element's sites are numbered in the structure's order.", "The structure's stability wasn't tested in HSE06.", "The remaining notes are on the crystal's structure and ground state.", "A real form can lie above another if it is made at high pressure or temperature. DFT can also misrank two forms, as r²SCAN puts rutile above anatase, and hcp Co above bcc.", "Dy is calculated as trivalent, with its 4f electrons held in the core, so their moment and levels are left out. Its PAW file is pslibrary's, regenerated with an added f projector that was set by agreement with VASP."], "caution": "Some of these results are doubtful; see the notes after them.", "structure": {"cell": {"a": 11.095, "b": 4.008, "c": 10.974}, "sites": [["Dy", "4c", 0.0128, 0.25, 0.1871], ["Dy", "4c", 0.1931, 0.25, 0.5022], ["Se", "4c", 0.1186, 0.25, 0.944], ["Se", "4c", 0.2741, 0.25, 0.1947], ["Se", "4c", 0.4546, 0.25, 0.8738]], "relaxed_in": "r²SCAN", "starting_structure": "a calculated one from the Materials Project"}, "values": {"electronic_permittivity": 8.07, "refractive_index": 2.84, "principal_refractive_indices": [2.792, 2.836, 2.894], "birefringence": 0.102, "reflectance_below_the_gap": 0.23, "electronic_polarisability_Å3_per_formula_unit": 20.5, "electronic_permittivity_tensor": [[8.04, 0, 0], [0, 7.8, 0], [0, 0, 8.38]], "born_charges_e": [{"site": "Dy1", "mean": 3.92, "tensor": [[4.22, 0, 0.18], [0, 3.57, 0], [-0.35, 0, 3.99]]}, {"site": "Dy2", "mean": 3.83, "tensor": [[3.54, 0, 0.01], [0, 4.24, 0], [-0.23, 0, 3.73]]}, {"site": "Se1", "mean": -2.5, "tensor": [[-2.47, 0, -0.47], [0, -2.77, 0], [-0.5, 0, -2.25]]}, {"site": "Se2", "mean": -2.66, "tensor": [[-3.1, 0, -0.02], [0, -2.08, 0], [-0.03, 0, -2.79]]}, {"site": "Se3", "mean": -2.6, "tensor": [[-2.19, 0, 0.6], [0, -2.95, 0], [0.28, 0, -2.68]]}]}, "ground_state": {"method": "r²SCAN", "program": "our DFT code", "energy_above_hull_meV_per_atom": 25, "magnetic_order_without_4f_moments": "none"}, "notes_on_the_results": {"notes": ["The field's k-mesh was a little too coarse. So HSE06's response is corrected by two thirds of the change that r²SCAN shows from that mesh to a converged one, since HSE06's electronic permittivity changed by about that share in our tests. Uncorrected, the mean electronic permittivity is 7.85.", "Where the gap without exact exchange is narrow or closed, as it is here, HSE06's electronic permittivity can be far off.", "The remaining notes are on the crystal's structure and ground state.", "The crystal lies 25 meV per atom above another structure of this formula, one built by analogy with a form of Y₂Se₃, in space group Fddd.", "At its size, the gap in r²SCAN is typically 20 to 40% too narrow, by our tests, and can be under half the real one."]}, "run_times": {"this_property": ["Our DFT code, HSE06 single point (20 atoms, 20 k-points): 7.3 min on 16 vCPUs (Intel Xeon).", "Our DFT code, HSE06 DFPT permittivity and Born charges with their ground state (20 atoms, 20 k-points): 43 min on 32 vCPUs (Intel Xeon).", "Our DFT code, r²SCAN DFPT permittivity and Born charges with their ground state, 2 runs (20 atoms): 6.0 min (20 k-points) and 22 min (90 k-points, 432-point k-mesh for the field's response in a reduced basis) on 16 vCPUs (Intel Xeon).", "Together these used 32 vCPU-hours."]}}